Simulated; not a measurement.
{"formula": "Sr2LaSbO6", "space_group": "P2_1/c", "property": "refractive index and optical absorption", "method": {"name": "r²SCAN by independent particles, moved to HSE06's gap, without excitons, local fields, phonons or spin–orbit coupling", "program": "dft", "known_error": "In our tests on 54 crystals with direct gaps over 1.2 eV, it missed the refractive index measured below the gap by 3% on average, while Abbe numbers were about a quarter too high, and absorption near the edge was often only half the measured."}, "notes": ["If p, d or f levels of Sb form a band edge, spin–orbit coupling mixes them, which can brighten a weak or forbidden transition, though not one that parity forbids. r²SCAN misplaces the f levels of La, so the transitions from or to them are unreliable.", "The remaining notes are on the crystal's structure and ground state.", "The gap in r²SCAN is typically 20 to 30% too narrow, by our tests."], "caution": "The crystal's structure or ground state is in some doubt; see the notes after the results.", "values": {"refractive_index_at_long_wavelengths": 1.88, "electronic_permittivity": 3.55, "refractive_index_at_589_nm": 1.91, "refractive_index_at_589_nm_by_polarisation": {"nearly perpendicular to the ab plane": 1.9, "along b": 1.92, "at 9° from a": 1.92}, "birefringence_at_long_wavelengths": 0.015, "birefringence_at_589_nm": 0.016, "abbe_number": 45, "onset_of_direct_absorption_at_1_per_μm_eV": 6.03, "onset_above_band_gap_eV": 0.51, "onset_of_direct_absorption_at_10_per_μm_eV": 6.41, "direct_absorption_at_589_nm_per_μm": 0, "efficiency_of_an_ideal_solar_cell_0.5_μm_thick_by_direct_absorption_percent": 0.0}, "structure": {"cell": {"a": 5.907, "b": 6.055, "c": 10.265, "beta": 124.68}, "sites": [["Sr", "4e", 0.2619, 0.0444, 0.7494], ["La", "2a", 0, 0, 0], ["Sb", "2d", 0.5, 0, 0.5], ["O", "4e", 0.1792, 0.0367, 0.2742], ["O", "4e", 0.2746, 0.6858, 0.0464], ["O", "4e", 0.3758, 0.2289, 0.0556]], "relaxed_in": "r²SCAN", "starting_structure": "a calculated one from the Materials Project"}, "ground_state": {"method": "r²SCAN", "program": "dft", "energy_above_hull_meV_per_atom": 0, "magnetic_order": "none"}, "notes_on_the_results": {"notes": ["Every transition is moved up by 1.07 eV, which makes the least direct gap 5.72 eV, as in HSE06. The band gap in HSE06 is 5.52 eV, and without phonons nothing is absorbed between the two.", "The transition across r²SCAN's least direct gap, at Γ, is forbidden or nearly so: its Kane energy 2|p|²/m is under 0.01 eV. The first transition at that point whose mean Kane energy is 1 eV or more lies 0.45 eV higher.", "Direct absorption that is under 1 per μm, but can still matter in a thick piece, begins at the least direct gap of 5.72 eV.", "The polarisations' onsets lie close together: their spread, from where one reaches 1 per μm to where all do, is 0.03 eV.", "Up to 13 eV, the mean ε₂, smoothed, has peaks of 5.3 at 8.4 eV and 5.4 at 9.5 eV.", "The onsets share the error of HSE06's gap. In our tests on crystals other than halides to which it gave 4 to 6 eV, HSE06 missed 14 measured band gaps by 0.4 eV on average, nearly always too narrow, and 28 edges of absorption by as much, either way.", "The remaining notes are on the crystal's structure and ground state.", "Learned potentials relaxed some other structures of this formula and put them higher, and DFT didn't calculate them, so one may still be lower."]}, "run_times": {"this_property": ["HSE06 single point with band energies (20 atoms, 24 k-points, bands at 5 k-points): 73 s on 16 vCPUs (AMD EPYC).", "r²SCAN single point with independent-particle optics, 2 runs (20 atoms, 60 k-points): 45 s (1 k-point for the optics, 84 empty bands) and 7.5 min (108 empty bands) on 4 vCPUs.", "Together these used 52 vCPU-minutes."]}}